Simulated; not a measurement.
{"series": "Ni(CH2CHCH2)* → Ni* + CH2CHCH2* on NiSi₂(111)", "what_changes": "the layer that covers the face", "about": "These values are gathered from the members' own records, and the series may have further members that aren't given here. A pair of members is compared in the methods that have both. The methods disagree on it if two put it in opposite orders, each by more than any stated margin, and it's otherwise too close to tell if one is within that margin. Signs are counted likewise. A percentage is null where the mean size is within the margin. Agreement between methods doesn't show that they're right.", "quantities": [{"quantity": "the top above the reactants, in eV", "methods_and_checks": ["Plane-wave PAW DFT. rev-vdW-DF2 made the structures and vibrations, from starts that learned potentials proposed, and r²SCAN+rVV10, optB88-vdW and RPBE are single points on those structures. optB88-vdW is close kin to rev-vdW-DF2, so their agreement shows little. RPBE has no dispersion, so it binds large fragments too weakly, to the slab and to each other. A star marks what is adsorbed. Energies are electronic, with no zero-point energy unless they say so. PET-MAD ran with D3 dispersion. A covered cell keeps its whole layer, and no barrier to getting through that is counted. Against 15 barriers of small molecules on Ru, Rh, Ir and NiAl, derived from measurements (three are those of functionals that match molecular beams, one of them RPBE), the mean absolute error was 0.41 eV (46% of the mean size) in rev-vdW-DF2, 0.50 (55%) in r²SCAN+rVV10, 0.35 (39%) in optB88-vdW and 0.16 (18%) in RPBE. On average rev-vdW-DF2 put the 7 from the gas 0.56 eV (77%) too low, the 5 splittings on the surface 0.29 eV (31%) too low and the 3 recombinations 0.28 eV (22%) too high. In rev-vdW-DF2, 29 differences between them of over 0.2 eV (0.87 on average) were 58% off, and 86% had the right sign. So rev-vdW-DF2 missed our pass mark (0.2 eV and 25%, with differences under 50% off and 85% right in sign). RPBE met it. Trends between faces are barely tested. No measured case had a halogen, a precursor or a large ligand, or was on Mo or a silicide. That check is of clean faces. Among spectators only two values were checked, water's binding among O on Ru and CO's barrier to burning among O on Rh (with 0.44 of a layer, against the measured 0.5), and the mean absolute error was 0.18 eV (20% of the mean size) in rev-vdW-DF2, 0.33 (37%) in r²SCAN+rVV10, 0.18 (21%) in optB88-vdW and 0.27 (30%) in RPBE. These are too few for a pass."], "members": [{"member": "none", "note": "The saddle's mode hardly changes the reacting Ni–C distance, so it's mainly another motion, such as a turn, a slide or an approach to the slab.", "rev-vdW-DF2": 0.88, "r²SCAN+rVV10": 0.98, "optB88-vdW": 0.82, "RPBE": 0.82}, {"member": "Si*, 9 in the cell, or 7.8 a nm²", "note": "Its own record lists doubts.", "r²SCAN+rVV10": 1.36, "optB88-vdW": 1.15, "RPBE": 1.05}, {"member": "Ni*, 18 in the cell, or 15.6 a nm²", "note": "Its own record lists doubts.", "rev-vdW-DF2": 1.14, "r²SCAN+rVV10": 1.18, "optB88-vdW": 1.2, "RPBE": 1.42}]}]}